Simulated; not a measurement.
{"formula": "NaTmGeO4", "space_group": "Pnma", "property": "refractive index and optical absorption", "method": {"name": "r²SCAN by independent particles, moved to HSE06's gap, without excitons, local fields, phonons or spin–orbit coupling", "program": "our DFT code"}, "notes": ["The 4f electrons of Tm are held in the core, so every transition from or to them is missing, and the real crystal can absorb light below these onsets.", "The remaining notes are on the crystal's structure and ground state.", "Tm is calculated as trivalent, with its 4f electrons held in the core, so their moment and levels are left out. Its PAW file is pslibrary's, regenerated with an added f projector that was set by agreement with VASP.", "Tm's empty 4f level may really lie below the conduction band, and narrow the gap.", "The gap in r²SCAN is usually too narrow, unless a real 4f level lies inside it."], "values": {"refractive_index_at_long_wavelengths": 1.72, "electronic_permittivity": 2.96, "refractive_index_at_589_nm": 1.74, "refractive_index_at_589_nm_by_polarisation": {"along a": 1.75, "along b": 1.73, "along c": 1.74}, "birefringence_at_long_wavelengths": 0.027, "birefringence_at_589_nm": 0.028, "abbe_number": 52, "onset_of_direct_absorption_at_1_per_μm_eV": 5.73, "onset_above_band_gap_eV": 0.18, "onset_of_direct_absorption_at_10_per_μm_eV": 6.53, "direct_absorption_at_589_nm_per_μm": 0, "efficiency_of_an_ideal_solar_cell_0.5_μm_thick_by_direct_absorption_percent": 0.0}, "structure": {"cell": {"a": 11.272, "b": 6.344, "c": 5.231}, "sites": [["Na", "4a", 0, 0, 0], ["Tm", "4c", 0.2233, 0.25, 0.4951], ["Ge", "4c", 0.4022, 0.25, 0.0535], ["O", "4c", 0.0468, 0.25, 0.3279], ["O", "4c", 0.3888, 0.25, 0.7248], ["O", "8d", 0.1752, 0.5402, 0.7091]], "relaxed_in": "r²SCAN", "starting_structure": "a calculated one from the Materials Project"}, "ground_state": {"method": "r²SCAN", "program": "our DFT code", "energy_above_hull_meV_per_atom": 0, "magnetic_order_without_4f_moments": "none"}, "notes_on_the_results": {"notes": ["Every transition is moved up by 1.11 eV, which makes the least direct gap 5.67 eV, as in HSE06. The band gap in HSE06 is 5.55 eV, and without phonons nothing is absorbed between the two.", "The transition across r²SCAN's least direct gap, at Γ, is allowed: its Kane energy 2|p|²/m is 1.79 eV, as a mean over polarisations (0.00 along a, 5.4 along b and 0.00 along c). That is summed over the 3 transitions within about 0.03 eV of the lowest.", "Some polarisation reaches 1 per μm at 5.67 eV, and at 5.99 eV all of them do, a spread of 0.32 eV. By axis, it is first reached at 5.96 eV along a, 5.67 eV along b and 5.99 eV along c.", "Up to 13 eV, the mean ε₂, smoothed, has a peak of 4.4 at 9.3 eV.", "The onsets share the error of HSE06's gap. In our tests on crystals other than halides to which it gave 4 to 6 eV, HSE06 missed 14 measured band gaps by 0.4 eV on average, nearly always too narrow, and 28 edges of absorption by as much, either way."], "on_the_method": {"known_error": "We have no test with 4f electrons held in the core, and in our tests on 54 other crystals with direct gaps over 1.2 eV, it missed the refractive index measured below the gap by 3% on average."}}, "run_times": {"this_property": ["Our DFT code, HSE06 single point with band energies (28 atoms, 18 k-points, bands at 6 k-points): 3.4 min on 16 vCPUs (AMD EPYC).", "Our DFT code, r²SCAN single point with independent-particle optics, 2 runs (28 atoms, 48 k-points): 41 s (1 k-point for the optics, 72 empty bands) and 14 min (102 empty bands) on 4 vCPUs (AMD EPYC).", "Together these used 1.9 vCPU-hours."]}}